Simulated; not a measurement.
{"molecule": "Mo(tBu)Cl5", "what": "How (tert-butyl)pentachloromolybdenum ionises, takes up an electron and breaks into ions, in the gas", "formula": "C4H9Cl5Mo", "ligands": {"tBu": "tert-butyl"}, "about": "Each species is calculated as one molecule in vacuum, in its lowest form found. Molecules are chosen to fill series, and some have never been made.", "note": "Mo(tBu)Cl5 has 1 further Mo–H contact at a bonding distance (1.97 Å).", "series": ["The ions of MoCl5X, in the gas", "Ions by the loss of X from MoCl5X, in the gas", "Ions by the loss of Cl from MoCl5X, in the gas"], "method": {"program": "PySCF 2.15.1, with density fitting. Our own code converges most of its orbitals, by direct minimisation, moves the atoms, and does some of its sums in a faster order.", "structures": "Relaxed in ωB97X-D3(BJ) and def2-TZVP (def2-SVP on C and H past 12 atoms), with core potentials beyond Kr, and with diffuse s and p functions for an anion. Differences of its forces gave the harmonic vibrations. Hirshfeld's charges and spins rest on spherical, spin-restricted Hartree–Fock atoms in their ground configurations, with fractional fillings.", "search": "A neutral's shapes, conformers and spins were searched with the learned potential OrbMol-v2, and then with DFT. Each ion was relaxed in its likely spins, first in def2-SVP, from the neutral's structure, from forms that the potential proposed and, with up to 8 atoms, from stretched and bent ones. It's the lowest form that any start reached, even if its bonds changed. Other isomers weren't searched for, and may lie lower. Mo(tBu)Cl5 was then started from an agostic form that a relaxation in ωB97M-V had reached. That lies 0.06 eV above the first form in ωB97X-D3(BJ), but below it in the other four functionals. For Mo(tBu)Cl5⁻, a low form with other bonds that the search had passed over was then tried in ωB97M-V. Whatever its spin, such a further form is given only if, with the shared terms, it's over 0.05 eV below the first in ωB97M-V, and below it in another functional too.", "energies": "Differences of single points on those structures, with all electrons and scalar relativity (X2C), in x2c-TZVPPall with diffuse s, p and d functions (on H, x2c-TZVPall with a diffuse s). Each electronic state is the lowest found in ωB97X-D3(BJ), and the other methods start from it. Open shells are unrestricted, and so is a singlet where that was found to lower it. The main method is ωB97M-V, whose VV10 term is added after convergence, and B2GP-PLYP is a double hybrid. Each species has the spin that is lowest in ωB97M-V, unless all three other functionals put another lower. PBE0, and r²SCAN more so, tend to spread a hole or an extra electron too widely, which makes such ions too stable. An anion counts only if it holds its electron, in ωB97M-V and at its own structure, since the energy of one that doesn't depends on the basis.", "shared_terms": "Every method's value includes the same spin–orbit shift, from two-component X2C with Boettger's screening, in a split-valence basis, with 30% exact and 70% non-collinear Slater exchange, whose spin part is scaled where a transition metal's spin would otherwise change. In tests that scaling itself lowered a state by up to 0.14 eV (2% of an ionisation energy), and which states had it isn't recorded. The shift can also miss much of a degenerate level's lowering, which matters most in small radicals of heavy metals. Adiabatic values and thresholds are for 0 K, with the same unscaled zero-point energies. Vertical ones have none. An affinity is positive where the anion lies below the neutral.", "neutrals_whose_search_was_refined_in_PBE0-D3(BJ)_in_dft": ["Mo(tBu)Cl5", "MoCl5", "tBu"]}, "checks_against_measurements": ["On 24 measured vertical ionisation energies of transition metals' compounds (d⁰ and d¹⁰ halides and oxides, metallocenes and two carbonyls), ωB97M-V is off by a mean of 0.22 eV (2.3%), which passes the limit of 5% that was set beforehand, as do its trends. It had no case like this one, so this counts as unchecked.", "On 23 measured adiabatic ionisation energies of transition metals' compounds (small oxides, carbonyls, Cp compounds and three monofluorides), ωB97M-V is off by a mean of 0.22 eV (2.9%), which passes the limit of 5% that was set beforehand, as do its trends. It had no case like this one, so this counts as unchecked.", "On 36 measured adiabatic electron affinities of transition metals' compounds (mostly oxides and carbonyls, with only two halides), ωB97M-V is off by a mean of 0.20 eV (9.8%), which passes the limit of 12% that was set beforehand, as do its trends. It had no case like this one, so this counts as unchecked.", "On 14 measured vertical detachment energies (two thirds of them of metal halides' closed-shell anions), ωB97M-V is off by a mean of 0.13 eV (2.7%), but that is too few to judge. It gave no value for 1 more. Its mean signed error is -2.0%, and its largest is 0.22 eV. Its differences between related molecules are 17% off, and 5 of the 5 that are clearly not zero have the right sign. The other methods' mean errors are PBE0-D3(BJ) 11.1% on 14, r²SCAN-D4 15.0% on 14, B2GP-PLYP-D3(BJ) 5.4% on 14, CCSD(T) 1.2% on 14.", "On 16 measured thresholds of dissociative ionisation (of halomethanes, three hydrides and three carbonyls), ωB97M-V is off by a mean of 0.25 eV (2.1%), which passes the limit of 3% that was set beforehand, as do its trends. It had no case like this one, so this counts as unchecked.", "Vertical affinities and the other thresholds have no check of their own."], "check_of_the_search": "120 of these molecules, of up to 25 atoms, were drawn at random and calculated again from other starts, with twice the search. Of 63 main-group ones, 59 kept their ionisation energies and adiabatic affinity within 0.05 eV (about 0.5% of an ionisation energy), and in 1 a value changed by over 0.2 eV or only one search found the ion. Of 57 with a transition metal, 54 kept their ionisation energies and adiabatic affinity within 0.05 eV (about 0.5% of an ionisation energy), and in none a value changed by over 0.2 eV or only one search found the ion.", "check_in_a_second_code": "Psi4 1.11 repeated ωB97M-V's single points for 56 small molecules drawn at random, from its own first guess and with no search for the electronic state. Of 99 adiabatic ionisation energies and affinities, 88 agree within 0.02 eV (about 0.2% of an ionisation energy, or 1% of an affinity), and 9 differ by over 0.1 eV. In 8 of those Psi4's total energies are the higher, as they would be if it stopped in a higher state. The median difference is 0.3 meV. ", "doubts": ["Some of these results are doubtful; see the notes after them."], "ionisation": {"vertical_ionisation_energy": {"eV": {"ωB97M-V": 9.33, "PBE0-D3(BJ)": 9.0, "r²SCAN-D4": 8.75, "B2GP-PLYP-D3(BJ)": 9.12}, "agreement": "They agree on its sign, and span 0.58 eV (6% of ωB97M-V's).", "of_which_eV": {"spin–orbit": 0.0}}, "adiabatic_ionisation_energy": {"the_ion_is": "rearranged", "eV": {"ωB97M-V": 6.33, "PBE0-D3(BJ)": 6.36, "r²SCAN-D4": 6.52, "B2GP-PLYP-D3(BJ)": 6.57}, "agreement": "They agree on its sign, and span 0.24 eV (4% of ωB97M-V's).", "of_which_eV": {"zero-point": 0.03, "spin–orbit": -0.01}}, "the_ion's_relaxation_from_the_neutral's_structure_in_ωB97M-V_eV": -3.02, "the_orbital_that_is_emptied_in_ωB97M-V": {"percent_on": {"Cl 3p": 38, "Mo 4d": 32, "C 2p": 21, "H 1s": 6}, "rms_radius_Å": 2.2, "without_that_electron_it_is_a": "doublet"}, "notes": ["Mo(tBu)Cl5⁺ has 1 stretched or broken Mo–C bond (3.90 Å), 1 stretched or broken Mo–H bond (3.36 Å) and 1 new C–Cl contact at a bonding distance (1.92 Å).", "A spectrum is unlikely to show the adiabatic value, since that form is so unlike the neutral, and a barrier may lie between them."]}, "attachment": {"vertical_electron_affinity": {"eV": {"ωB97M-V": 3.88, "PBE0-D3(BJ)": 3.65, "r²SCAN-D4": 3.39, "B2GP-PLYP-D3(BJ)": 3.19}, "agreement": "They agree on its sign, and span 0.69 eV (18% of ωB97M-V's).", "of_which_eV": {"spin–orbit": 0.02}}, "adiabatic_electron_affinity": {"the_ion_is": "rearranged", "eV": {"ωB97M-V": 4.37, "PBE0-D3(BJ)": 3.82, "r²SCAN-D4": 3.27, "B2GP-PLYP-D3(BJ)": 3.39}, "agreement": "They agree on its sign, and span 1.10 eV (25% of ωB97M-V's).", "of_which_eV": {"zero-point": 0.02}}, "anion's_vertical_detachment_energy": {"the_ion_is": "rearranged", "eV": {"ωB97M-V": 2.65, "PBE0-D3(BJ)": 2.41, "r²SCAN-D4": 2.17, "B2GP-PLYP-D3(BJ)": 2.33}, "agreement": "They agree on its sign, and span 0.48 eV (18% of ωB97M-V's)."}, "the_ion's_relaxation_from_the_neutral's_structure_in_ωB97M-V_eV": -0.49, "the_extra_electron's_orbital_in_the_relaxed_anion_in_ωB97M-V": {"percent_on": {"Mo 4d": 77, "Cl 3p": 19}, "rms_radius_Å": 1.6, "without_that_electron_it_is_a": "triplet"}, "notes": ["Mo(tBu)Cl5⁻ has 1 stretched or broken Mo–C bond (3.90 Å), 1 stretched or broken Mo–H bond (3.32 Å) and 1 new C–Cl contact at a bonding distance (1.83 Å).", "A spectrum is unlikely to show the adiabatic value, since that form is so unlike the neutral, and a barrier may lie between them.", "In the search's def2-SVP, the lowest form with the neutral's bonds is a doublet 0.3 eV higher, which may not be a minimum."]}, "breaking": {"a_threshold_is": "The least energy that an electron has to bring, for two parts at rest in their lowest forms. An ion can appear later than that, since no barrier or rate of breaking is calculated, and attachment happens only at the molecule's resonances, which aren't calculated either. A negative threshold means that the step gives out energy. To break a bond into neutrals or an ion pair, an electron usually has to excite the molecule first, which can take several eV more than the energy given. Only the breaks that are listed were calculated, and another, such as one within a ligand or the loss of H2 or HX, may need less.", "breaks": [{"parts": [{"species": "MoCl5", "name": "molybdenum pentachloride", "spins": {"MoCl5": "doublet", "MoCl5⁺": "singlet", "MoCl5⁻": "triplet"}, "in_ωB97M-V_eV": {"adiabatic ionisation energy": 9.47, "adiabatic electron affinity": 4.39}}, {"species": "tBu", "name": "tert-butyl radical", "spins": {"tBu": "doublet", "tBu⁺": "singlet", "tBu⁻": "singlet"}, "in_ωB97M-V_eV": {"adiabatic ionisation energy": 6.61, "adiabatic electron affinity": -0.14}}], "thresholds": [{"bond dissociation energy at 0 K": "Mo(tBu)Cl5 → MoCl5 + tBu", "eV": {"ωB97M-V": 0.28, "PBE0-D3(BJ)": 0.23, "r²SCAN-D4": 0.26, "B2GP-PLYP-D3(BJ)": 0.56}, "agreement": "They agree on its sign, and span 0.33 eV (118% of ωB97M-V's).", "of_which_eV": {"zero-point": -0.14, "spin–orbit": -0.02}}, {"dissociative ionisation": "e⁻ + Mo(tBu)Cl5 → MoCl5⁺ + tBu + 2 e⁻", "eV": {"ωB97M-V": 9.75, "PBE0-D3(BJ)": 9.4, "r²SCAN-D4": 9.14, "B2GP-PLYP-D3(BJ)": 9.44}, "agreement": "They agree on its sign, and span 0.61 eV (6% of ωB97M-V's).", "of_which_eV": {"zero-point": -0.13, "spin–orbit": 0.0}, "dissociation_energy_of_Mo(tBu)Cl5⁺_into_these_in_ωB97M-V_eV": 3.42}, {"dissociative ionisation": "e⁻ + Mo(tBu)Cl5 → MoCl5 + tBu⁺ + 2 e⁻", "eV": {"ωB97M-V": 6.9, "PBE0-D3(BJ)": 6.97, "r²SCAN-D4": 7.04, "B2GP-PLYP-D3(BJ)": 7.27}, "agreement": "They agree on its sign, and span 0.37 eV (5% of ωB97M-V's).", "of_which_eV": {"zero-point": -0.13, "spin–orbit": -0.02}, "dissociation_energy_of_Mo(tBu)Cl5⁺_into_these_in_ωB97M-V_eV": 0.57}, {"dissociative attachment": "e⁻ + Mo(tBu)Cl5 → MoCl5⁻ + tBu", "eV": {"ωB97M-V": -4.11, "PBE0-D3(BJ)": -3.87, "r²SCAN-D4": -3.63, "B2GP-PLYP-D3(BJ)": -3.42}, "agreement": "They agree on its sign, and span 0.69 eV (17% of ωB97M-V's).", "of_which_eV": {"zero-point": -0.16, "spin–orbit": 0.0}, "dissociation_energy_of_Mo(tBu)Cl5⁻_into_these_in_ωB97M-V_eV": 0.26}, {"dissociative attachment": "e⁻ + Mo(tBu)Cl5 → MoCl5 + tBu⁻", "eV": {"ωB97M-V": 0.42, "PBE0-D3(BJ)": 0.47, "r²SCAN-D4": 0.49, "B2GP-PLYP-D3(BJ)": 0.7}, "agreement": "They agree on its sign, and span 0.28 eV (67% of ωB97M-V's).", "of_which_eV": {"zero-point": -0.21, "spin–orbit": -0.02}, "dissociation_energy_of_Mo(tBu)Cl5⁻_into_these_in_ωB97M-V_eV": 4.81}, {"ion pair": "e⁻ + Mo(tBu)Cl5 → MoCl5⁻ + tBu⁺ + e⁻", "eV": {"ωB97M-V": 2.5, "PBE0-D3(BJ)": 2.88, "r²SCAN-D4": 3.15, "B2GP-PLYP-D3(BJ)": 3.29}, "agreement": "They agree on its sign, and span 0.79 eV (32% of ωB97M-V's).", "of_which_eV": {"zero-point": -0.15, "spin–orbit": 0.0}}]}, {"parts": [{"species": "Mo(tBu)Cl4", "name": "(tert-butyl)tetrachloromolybdenum", "spins": {"Mo(tBu)Cl4": "doublet", "Mo(tBu)Cl4⁺": "triplet", "Mo(tBu)Cl4⁻": "triplet"}, "in_ωB97M-V_eV": {"adiabatic ionisation energy, to Mo(tBu)Cl4⁺ (as loosely held pieces)": 6.83, "adiabatic electron affinity": 3.79}, "notes": ["Mo(tBu)Cl4⁺ has 1 stretched or broken Mo–C bond (4.34 Å). Without the long bond, its pieces are MoCl4 (Hirshfeld charge +0.13) and C4H9 (Hirshfeld charge +0.87).", "In the search's def2-SVP, the lowest form with the neutral's bonds is a singlet 1.7 eV higher, which may not be a minimum."]}, {"species": "Cl", "name": "chlorine atom", "spins": {"Cl": "doublet", "Cl⁺": "triplet", "Cl⁻": "singlet"}, "in_ωB97M-V_eV": {"adiabatic ionisation energy": 12.99, "adiabatic electron affinity": 3.59}}], "thresholds": [{"bond dissociation energy at 0 K": "Mo(tBu)Cl5 → Mo(tBu)Cl4 + Cl", "eV": {"ωB97M-V": 1.39, "PBE0-D3(BJ)": 1.52, "r²SCAN-D4": 1.76, "B2GP-PLYP-D3(BJ)": 1.7}, "agreement": "They agree on its sign, and span 0.37 eV (27% of ωB97M-V's).", "of_which_eV": {"zero-point": -0.05, "spin–orbit": -0.05}}, {"dissociative ionisation": "e⁻ + Mo(tBu)Cl5 → Mo(tBu)Cl4⁺ (as loosely held pieces) + Cl + 2 e⁻", "eV": {"ωB97M-V": 8.22, "PBE0-D3(BJ)": 8.46, "r²SCAN-D4": 8.77, "B2GP-PLYP-D3(BJ)": 8.9}, "agreement": "They agree on its sign, and span 0.68 eV (8% of ωB97M-V's).", "of_which_eV": {"zero-point": -0.15, "spin–orbit": -0.04}, "dissociation_energy_of_Mo(tBu)Cl5⁺_into_these_in_ωB97M-V_eV": 1.89}, {"dissociative ionisation": "e⁻ + Mo(tBu)Cl5 → Mo(tBu)Cl4 + Cl⁺ + 2 e⁻", "eV": {"ωB97M-V": 14.38, "PBE0-D3(BJ)": 14.49, "r²SCAN-D4": 14.79, "B2GP-PLYP-D3(BJ)": 14.59}, "agreement": "They agree on its sign, and span 0.41 eV (3% of ωB97M-V's).", "of_which_eV": {"zero-point": -0.05, "spin–orbit": -0.03}, "dissociation_energy_of_Mo(tBu)Cl5⁺_into_these_in_ωB97M-V_eV": 8.05}, {"dissociative attachment": "e⁻ + Mo(tBu)Cl5 → Mo(tBu)Cl4⁻ + Cl", "eV": {"ωB97M-V": -2.4, "PBE0-D3(BJ)": -2.01, "r²SCAN-D4": -1.59, "B2GP-PLYP-D3(BJ)": -1.76}, "agreement": "They agree on its sign, and span 0.81 eV (34% of ωB97M-V's).", "of_which_eV": {"zero-point": -0.07, "spin–orbit": -0.04}, "dissociation_energy_of_Mo(tBu)Cl5⁻_into_these_in_ωB97M-V_eV": 2.01}, {"dissociative attachment": "e⁻ + Mo(tBu)Cl5 → Mo(tBu)Cl4 + Cl⁻", "eV": {"ωB97M-V": -2.2, "PBE0-D3(BJ)": -2.0, "r²SCAN-D4": -1.81, "B2GP-PLYP-D3(BJ)": -1.8}, "agreement": "They agree on its sign, and span 0.40 eV (18% of ωB97M-V's).", "of_which_eV": {"zero-point": -0.05, "spin–orbit": -0.01}, "dissociation_energy_of_Mo(tBu)Cl5⁻_into_these_in_ωB97M-V_eV": 2.19}, {"ion pair": "e⁻ + Mo(tBu)Cl5 → Mo(tBu)Cl4⁺ (as loosely held pieces) + Cl⁻ + e⁻", "eV": {"ωB97M-V": 4.63, "PBE0-D3(BJ)": 4.94, "r²SCAN-D4": 5.19, "B2GP-PLYP-D3(BJ)": 5.39}, "agreement": "They agree on its sign, and span 0.76 eV (16% of ωB97M-V's).", "of_which_eV": {"zero-point": -0.15, "spin–orbit": 0.0}}]}], "notes": ["In ωB97M-V the lowest dissociative ionisation here is e⁻ + Mo(tBu)Cl5 → MoCl5 + tBu⁺ + 2 e⁻, at 6.90 eV. It's the lowest in the other methods too.", "In ωB97M-V the lowest dissociative attachment here is e⁻ + Mo(tBu)Cl5 → MoCl5⁻ + tBu, at -4.11 eV. It's the lowest in the other methods too."]}, "structures": [{"species": "Mo(tBu)Cl5", "spin": "singlet", "in_ωB97X-D3(BJ)": {"parts": [{"part": "Mo", "count": 1, "Hirshfeld_charge_e": 0.63}, {"part": "tBu", "count": 1, "distances_Å": {"Mo–C": 2.349}, "Hirshfeld_charge_e": 0.17}, {"part": "Cl", "count": 1, "distances_Å": {"Mo–Cl": 2.249}, "Hirshfeld_charge_e": -0.14}, {"part": "Cl", "count": 2, "distances_Å": {"Mo–Cl": 2.253}, "Hirshfeld_charge_e": -0.1}, {"part": "Cl", "count": 1, "distances_Å": {"Mo–Cl": 2.385}, "Hirshfeld_charge_e": -0.26}, {"part": "Cl", "count": 1, "distances_Å": {"Mo–Cl": 2.345}, "Hirshfeld_charge_e": -0.2}], "angles_degrees": {"C–Mo–Cl": [74, 85, 123, 153], "Cl–Mo–Cl": [79, 84, 86, 96, 98, 162, 163]}, "zero_point_energy_eV": 3.522, "atoms_Å": "Mo 0.000 0.000 0.000; C 1.366 1.567 2.565; C 0.093 0.830 2.195; C -1.006 1.632 1.611; C -0.276 -0.158 3.284; H 2.212 0.869 2.626; H 1.616 2.379 1.876; H 1.215 1.999 3.568; H -0.770 2.702 1.529; H -1.984 1.429 2.068; H -1.269 1.414 0.508; H 0.476 -0.955 3.355; H -0.272 0.390 4.241; H -1.266 -0.605 3.149; Cl 0.679 -1.341 -1.673; Cl 1.243 1.803 -0.528; Cl -1.565 0.802 -1.612; Cl -1.677 -1.292 0.768; Cl 1.723 -1.187 1.058"}}, {"species": "Mo(tBu)Cl5⁺", "spin": "doublet", "⟨S²⟩_in_ωB97M-V": 0.76, "starts_relaxed": {"by the learned potential": 16, "by DFT": 2}, "in_ωB97X-D3(BJ)": {"parts": [{"part": "Mo", "count": 1, "Hirshfeld_charge_e": 0.69, "Hirshfeld_spin": 0.77}, {"part": "tBu", "count": 1, "distances_Å": {"Mo–C": 3.898}, "Hirshfeld_charge_e": 0.31, "Hirshfeld_spin": 0.0}, {"part": "Cl", "count": 2, "distances_Å": {"Mo–Cl": 2.186}, "Hirshfeld_charge_e": -0.01, "Hirshfeld_spin": 0.09}, {"part": "Cl", "count": 2, "distances_Å": {"Mo–Cl": 2.177}, "Hirshfeld_charge_e": 0.01, "Hirshfeld_spin": 0.01}, {"part": "Cl", "count": 1, "distances_Å": {"Mo–Cl": 2.565}, "Hirshfeld_charge_e": 0.04, "Hirshfeld_spin": 0.01}], "angles_degrees": {"C–Mo–Cl": [25, 72, 80, 106, 159], "Cl–Mo–Cl": [81, 86, 87, 95, 96, 115, 116, 126, 176]}, "zero_point_energy_eV": 3.547, "atoms_Å": "Mo 0.000 0.000 0.000; C 2.523 1.131 4.202; C 1.216 0.579 3.657; C 0.147 1.641 3.490; C 0.740 -0.660 4.392; H 3.304 0.358 4.241; H 2.883 1.984 3.610; H 2.335 1.478 5.231; H 0.513 2.503 2.916; H -0.122 1.997 4.497; H -0.767 1.243 3.027; H 1.517 -1.437 4.420; H 0.513 -0.366 5.429; H -0.175 -1.077 3.950; Cl 1.602 -1.115 -0.984; Cl 0.232 2.164 0.000; Cl -1.365 -0.083 -1.714; Cl -1.290 -1.157 1.332; Cl 1.714 -0.028 1.908"}}, {"species": "Mo(tBu)Cl5⁻", "spin": "doublet", "⟨S²⟩_in_ωB97M-V": 1.42, "starts_relaxed": {"by the learned potential": 20, "by DFT": 3}, "in_ωB97X-D3(BJ)": {"parts": [{"part": "Mo", "count": 1, "Hirshfeld_charge_e": 0.37, "Hirshfeld_spin": 0.82}, {"part": "tBu", "count": 1, "distances_Å": {"Mo–C": 3.9}, "Hirshfeld_charge_e": -0.02, "Hirshfeld_spin": 0.01}, {"part": "Cl", "count": 1, "distances_Å": {"Mo–Cl": 2.352}, "Hirshfeld_charge_e": -0.37, "Hirshfeld_spin": 0.01}, {"part": "Cl", "count": 1, "distances_Å": {"Mo–Cl": 2.327}, "Hirshfeld_charge_e": -0.33, "Hirshfeld_spin": 0.05}, {"part": "Cl", "count": 1, "distances_Å": {"Mo–Cl": 2.335}, "Hirshfeld_charge_e": -0.38, "Hirshfeld_spin": 0.04}, {"part": "Cl", "count": 1, "distances_Å": {"Mo–Cl": 2.366}, "Hirshfeld_charge_e": -0.33, "Hirshfeld_spin": 0.07}, {"part": "Cl", "count": 1, "distances_Å": {"Mo–Cl": 2.669}, "Hirshfeld_charge_e": 0.06, "Hirshfeld_spin": 0.01}], "angles_degrees": {"C–Mo–Cl": [24, 70, 79, 103, 161], "Cl–Mo–Cl": [79, 86, 87, 94, 96, 99, 105, 114, 138, 173]}, "zero_point_energy_eV": 3.506, "atoms_Å": "Mo 0.000 0.000 0.000; C 2.254 1.597 4.302; C 1.030 0.975 3.633; C -0.013 2.031 3.292; C 0.444 -0.156 4.473; H 3.029 0.839 4.497; H 2.687 2.387 3.670; H 1.952 2.043 5.264; H 0.406 2.806 2.635; H -0.359 2.497 4.230; H -0.874 1.582 2.780; H 1.209 -0.916 4.695; H 0.073 0.258 5.426; H -0.390 -0.634 3.942; Cl 2.014 -0.806 -0.910; Cl 0.151 2.314 -0.192; Cl -1.302 -0.443 -1.887; Cl -1.657 -0.718 1.528; Cl 1.650 0.229 2.086"}}], "notes_on_the_results": {"doubts": ["ωB97M-V lies 0.54 eV outside the other functionals' range for the adiabatic electron affinity (and over 0.3 eV for 4 thresholds), so the main value is unsure. In smaller compounds of transition metals where it did so, CCSD(T) usually lay towards the others.", "In ωB97M-V, Mo(tBu)Cl5⁻ is a mixture of spins (⟨S²⟩ is 1.42, against 0.75 for a pure doublet), and no energy is corrected for that.", "The run of Mo(tBu)Cl5⁻ with spin–orbit coupling didn't converge in its own spin, so its values lack that shift.", "In the reference determinant of B2GP-PLYP-D3(BJ), Mo(tBu)Cl5⁻ at the neutral's structure is a mixture of spins (⟨S²⟩ is 1.12, against 0.75 for a pure doublet), which makes B2GP-PLYP-D3(BJ) less sure.", "In r²SCAN-D4 the vertical affinity is above the adiabatic one, by up to 0.12 eV in electronic energy, which a method's own lowest structures and states couldn't give. These are single points on ωB97X-D3(BJ)'s, so at least one of the two values is poor there.", "In ωB97M-V the neutral is 1.70 eV lower at the anion's structure than at its own, so it has a lower form."]}, "run_times": ["ωB97X-D3(BJ) relaxations of a neutral species, with its vibrations, and its single points in four functionals and with spin–orbit coupling, and its ions at that structure, its Hartree–Fock orbitals and its dipole in small fields, in PySCF, 2 runs (18 to 19 atoms): 1,803 to 1,805 s each on 16 vCPUs (AMD EPYC).", "search over the ions' shapes, conformers and spins, with the learned potential OrbMol-v2, 4 runs (6 to 19 atoms): 33 to 174 s each on 4 vCPUs (AMD EPYC).", "ωB97X-D3(BJ) relaxations of a cation, with its vibrations, and its single points in four functionals and with spin–orbit coupling, in PySCF, 2 runs (18 to 19 atoms): 2,032 to 3,967 s each on 16 vCPUs (AMD EPYC, Intel Xeon).", "ωB97X-D3(BJ) relaxations of an anion, with its vibrations, and its single points in four functionals and with spin–orbit coupling, in PySCF, 2 runs (18 to 19 atoms): 3,099 to 4,233 s each on 16 vCPUs (AMD EPYC).", "ωB97X-D3(BJ) relaxations of an anion, with a single point in ωB97M-V, in PySCF (19 atoms): 358 s on 8 vCPUs (AMD EPYC).", "ωB97X-D3(BJ) relaxations of a neutral species, with its vibrations, and its single points in four functionals and with spin–orbit coupling, and its ions at that structure, its Hartree–Fock orbitals and its dipole in small fields, in PySCF (6 atoms): 1,375 s on 8 vCPUs (Intel Xeon).", "ωB97X-D3(BJ) relaxations of a cation, with its vibrations, and its single points in four functionals and with spin–orbit coupling, in PySCF (6 atoms): 2,160 s on 8 vCPUs (AMD EPYC).", "ωB97X-D3(BJ) relaxations of an anion, with its vibrations, and its single points in four functionals and with spin–orbit coupling, in PySCF (6 atoms): 1,969 s on 8 vCPUs (AMD EPYC).", "ωB97X-D3(BJ) relaxations of a neutral species, with its vibrations, and its single points in four functionals and with spin–orbit coupling, and its ions at that structure, its Hartree–Fock orbitals and its dipole in small fields, in PySCF, 2 runs (1 to 13 atoms): 20 to 315 s each on 4 vCPUs (AMD EPYC).", "ωB97X-D3(BJ) relaxations of a cation, with its vibrations, and its single points in four functionals and with spin–orbit coupling, in PySCF, 2 runs (1 to 13 atoms): 14 to 149 s each on 4 vCPUs (AMD EPYC).", "ωB97X-D3(BJ) relaxations of an anion, with its vibrations, and its single points in four functionals and with spin–orbit coupling, in PySCF, 2 runs (1 to 13 atoms): 13 to 297 s each on 4 vCPUs (AMD EPYC).", "search over shapes, conformers and spins, with the learned potential OrbMol-v2 (18 atoms): 33 s on 4 vCPUs (Intel Xeon)."]}